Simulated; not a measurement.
{"material": "amorphous Zr₅₇Ta₄₃ oxide", "nominal_atomic_percent": {"O": 68.9, "Ta": 13.37, "Zr": 17.73}, "how_its_cells_were_made": "The learned potential PET-MAD-S 1.6 cooled 6 melts of about 102 atoms (starting temperature 3700 to 4500 K) at 81 to 99 K/ps, with its pressure corrected to DFT's, to 45% of their starting temperature, and then to 300 K in a few ps. VASP, in r²SCAN+rVV10 without spin, then relaxed each glass's atoms and volume at 0 K. Springs kept the hot anions from pairing. So fast a quench leaves more disorder than a real glass has, and the composition may really crystallise or unmix.", "cells": 6, "density": {"method": "The volume that VASP's r²SCAN+rVV10 gave after the learned potential's quench.", "known_error": "It was 4% from the measured density (root mean square) in 45 oxide glasses and dense films.", "g_per_cm3": 6.68}, "thermal_conductivity": {"method": "Calculated by the harmonic theory of Allen and Feldman, in r²SCAN+rVV10 without spin, by our plane-wave PAW DFT code. That relaxed each cell's atoms again at its volume, to 0.003 eV/Å, and found its force constants by perturbation theory, at 500 eV and Γ. They were interpolated to 4×4×4 wavevectors, with the long-ranged forces of the Born charges. A mode's diffusivity sums its couplings to the others by the heat flux, and we gave that sum's delta function a Gaussian's standard deviation of 1.1 to 1.2 meV, which is four spacings of the lower half of the modes. The modes have Bose–Einstein statistics, and the structure is frozen at every temperature. Anharmonicity, the long free paths of sound waves, any electrons' heat and a film's interfaces are left out.", "known_error": "It usually reads low, and it failed its check on films. For about 55 bulk oxide glasses at room temperature, it gave a median 0.8 of the measured value, and 0.65 to 1.1 for eight in ten. About a quarter of those were measured as diffusivities, which we multiplied by our own heat capacities. For 19 oxide and nitride films the median was 0.8 too, but that range was 0.5 to 1.6, and it predicted the changes between one laboratory's films no better than assuming none. In–Zn and In–Ga–Zn oxides read 0.45 to 0.75, and no oxide of Hf or Zr could be checked. Other temperatures are nearly unchecked, and the cold values can be much lower still, as Si₃N₄'s was at 100 K.", "numerical_tests": "In tests on three to fourteen oxide cells each, other k-points, a higher cutoff or HSE06 moved the value at 300 K by under 2%. Twice the atoms moved Al₂O₃'s by 2%, and SiO₂'s by −1 ± 8%. VASP's force constants, with our own sum, agreed within 3% in two cells.", "at_300_k_w_per_m_k": 0.861, "its_standard_error_over_the_cells": 0.02, "by_cell_at_300_k_w_per_m_k": {"1": 0.869, "2": 0.794, "3": 0.912, "4": 0.834, "5": 0.844, "6": 0.916}, "thermal_diffusivity_at_300_k_mm2_per_s": 0.356, "by_temperature_w_per_m_k": {"100 K": 0.414, "150 K": 0.582, "200 K": 0.706, "250 K": 0.796, "300 K": 0.861, "400 K": 0.944, "500 K": 0.99, "600 K": 1.02}}, "minimum_thermal_conductivity": {"method": "Cahill and Pohl's formula, for comparison, with the speeds of sound from Voigt's averages of VASP's r²SCAN+rVV10 elastic constants. For those a learned potential proposed how the ions follow a strain.", "known_error": "For about 75 oxides and nitrides, the value at 300 K was a median 1.0 times the measured one, and 0.7 to 1.6 for eight in ten. Such cells' Young's moduli average about a fifth under the measured ones, so the speeds are probably a tenth low.", "longitudinal_and_transverse_speeds_km_per_s": [4.92, 2.58], "at_300_k_w_per_m_k": 0.92, "at_high_temperature_w_per_m_k": 1.0}, "thermodynamics": {"method": "Our harmonic sums over the same r²SCAN+rVV10 modes of our DFT code, at constant volume.", "known_error": "They weren't checked against measurements. They leave out anharmonicity, expansion, the glass transition and the configurational entropy.", "heat_capacity_j_per_g_k": {"100 K": 0.146, "150 K": 0.223, "200 K": 0.283, "250 K": 0.329, "300 K": 0.362, "400 K": 0.405, "500 K": 0.43, "600 K": 0.445}, "vibrational_entropy_at_300_k_j_per_k_and_mole_of_atoms": 19.3, "zero_point_energy_mev_per_atom": 70.3}, "vibrations": {"method": "Our sums over the same harmonic r²SCAN+rVV10 modes and Allen–Feldman diffusivities of our DFT code, with the cells pooled. A participation ratio is 1 where all atoms share a mode's energy equally.", "known_error": "They weren't checked against measurements. In four cells of various glasses, VASP's wavenumbers agreed within about 5 cm⁻¹ (root mean square). So small a cell describes the lowest band poorly, and overstates a localised mode's participation ratio.", "columns": ["per cent of the modes", "their mean diffusivity in mm²/s", "per cent of the conductivity at 300 K", "their mean participation ratio at Γ", "per cent of the infrared intensity at Γ, by the Born charges of every cell"], "by_wavenumber_per_cm": {"0 to 50": [1.6, 0.862, 5.3, 0.17, 0.1], "50 to 100": [6.7, 0.523, 13.1, 0.25, 0.6], "100 to 150": [8.6, 0.424, 13.3, 0.3, 1.3], "150 to 200": [8.8, 0.382, 12.0, 0.37, 3.2], "200 to 250": [8.9, 0.351, 10.7, 0.41, 5.8], "250 to 300": [8.8, 0.321, 9.2, 0.4, 9.1], "300 to 350": [7.5, 0.301, 6.9, 0.4, 12.6], "350 to 400": [6.8, 0.302, 5.9, 0.38, 11.6], "400 to 450": [6.9, 0.28, 5.2, 0.35, 10.7], "450 to 500": [6.5, 0.268, 4.3, 0.32, 9.6], "500 to 550": [5.4, 0.28, 3.4, 0.28, 8.0], "550 to 600": [5.1, 0.28, 3.0, 0.27, 7.9], "600 to 650": [4.9, 0.296, 2.7, 0.26, 7.0], "650 to 700": [3.4, 0.301, 1.7, 0.24, 4.4], "700 to 750": [2.3, 0.332, 1.2, 0.25, 2.6], "750 to 800": [2.6, 0.309, 1.1, 0.24, 2.2], "800 to 850": [2.2, 0.231, 0.6, 0.18, 1.3], "850 to 900": [1.9, 0.133, 0.3, 0.1, 1.3], "900 to 950": [0.7, 0.08, 0.1, 0.06, 0.6], "950 to 1000": [0.3, 0.02, 0.0, 0.04, 0.1]}}, "dielectric_response": {"method": "Perturbation theory in r²SCAN+rVV10 by our DFT code, on a shifted 2×2×2 mesh, with the ions' part from the harmonic modes at Γ. One soft mode can dominate that part in a cell, so these are medians over every cell.", "known_error": "These weren't themselves checked against measurements. In 356 oxide cells both constants were a median 2% above those of a method in VASP, whose static constant erred by about 25% against measured oxides. That one was 1.6 to 1.8 times too high for five of nine films with much La or Zr, and only 0.4 to 0.6 of the four highest measured constants, those of Nb₂O₅, SrTa₂O₆, LaLuO₃ and a bismuth borate.", "electronic_dielectric_constant": 4.58, "static_dielectric_constant": 21.5, "mean_born_charges_e": {"O": -2.53, "Ta": 5.95, "Zr": 5.33}}, "run_times": ["r²SCAN+rVV10 relaxation, perturbation theory with a field and Allen–Feldman sums in our DFT code, 6 runs (96 to 103 atoms): 513 to 772 s each on 16 vCPUs (AMD EPYC)."]}